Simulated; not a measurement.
{"formula": "Lu3AlC", "space_group": "Pm-3m", "property": "electric field gradients and quadrupole couplings", "method": {"name": "r²SCAN", "program": "dft", "known_error": "In our tests on 74 crystals, 83 quadrupole couplings of various elements lay typically 10% from the measured ones, and within 25% four times in five, though small ones can be far off."}, "notes": ["The gradients are for atoms at rest. Vzz is the tensor's principal value of largest size. A coupling is the size of eQVzz/h, for the isotope's tabulated quadrupole moment Q (Stone, IAEA, INDC(NDS)-0833, 2021).", "Spin–orbit coupling is left out, which can move the gradients at and beside Lu. In our tests it moved some heavy elements' by next to nothing, and Bi's in Bi₂Se₃ by over half."], "values": {"sites": {"Lu": {"Vzz_1e21_V_per_m2": -53.3, "asymmetry": 0.0, "Vzz_axis": "along ⟨100⟩ (towards a neighbouring C)", "isotope": "175Lu", "quadrupole_coupling_size_MHz": 4500, "highest_NQR_line_MHz": 964}, "Al": {"Vzz_1e21_V_per_m2": 0.0}, "C": {"Vzz_1e21_V_per_m2": 0.0}}}, "structure": {"cell": {"a": 4.717}, "sites": [["Lu", "3c", 0, 0.5, 0.5], ["Al", "1a", 0, 0, 0], ["C", "1b", 0.5, 0.5, 0.5]], "relaxed_in": "r²SCAN", "starting_structure": "a calculated one from the Materials Project"}, "ground_state": {"method": "r²SCAN", "program": "dft", "energy_above_hull_meV_per_atom": 0, "magnetic_order": "none"}, "notes_on_the_results": {"notes": ["Among the atoms of Lu, Vzz lies along 3 different directions."]}, "run_times": {"this_property": ["r²SCAN single point with electric field gradients, 2 runs (5 atoms): 19 s (2,048 k-points) and 27 s (3,456 k-points) on 4 vCPUs (Intel Xeon)."]}}